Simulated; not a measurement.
{"formula": "HfPd8", "space_group": "I4/mmm", "property": "Bader charges", "method": {"name": "r²SCAN, with Bader's analysis of the density", "program": "our DFT code", "known_error": "In our tests on over 100 crystals, our DFT code's and VASP's mean charges of an element differed by 0.01 e in the median, and by about 0.3 e at most, in perchlorates, where our DFT code's match a calculation with all the electrons."}, "notes": ["Sites are numbered by element in the order of the structure's list, and are given only where an element's atoms differ by 0.05 e or more.", "A Bader charge is not an oxidation state: in a salt it's usually smaller, and in an alloy it also counts how the atoms share the space.", "Our own script averages the atoms' charges, and gives any maximum of the density on a bond between two like atoms of a non-metal or metalloid to those atoms.", "Electrons between the atoms, as in an electride, count as an atom's unless the density has a maximum there.", "The values leave out spin–orbit coupling."], "structure": {"cell": {"a": 8.366, "c": 3.943}, "sites": [["Hf", "2a", 0, 0, 0], ["Pd", "8h", 0.3339, 0.3339, 0], ["Pd", "8i", 0.3319, 0, 0]], "relaxed_in": "r²SCAN", "starting_structure": "a calculated one from the Alexandria database"}, "values": {"mean_charges_e": {"Hf": 1.9, "Pd": -0.24}, "charges_of_unlike_sites_e": {"Pd1": -0.29, "Pd2": -0.18}, "mean_basin_volumes_Å3": {"Hf": 12.0, "Pd": 15.8}}, "ground_state": {"method": "r²SCAN", "program": "our DFT code", "energy_above_hull_meV_per_atom": 0, "magnetic_order": "none"}, "run_times": {"this_property": ["Our DFT code, r²SCAN single point with Bader charges (9 atoms, 648 k-points): 50 s on 4 vCPUs (AMD EPYC)."]}}